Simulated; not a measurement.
{"material": "Hf0.5Zr0.5O2 with Ge on 18.8% of the cation sites, stress-free", "series": ["Hf0.5Zr0.5O2 with 6 X on cation sites, in a cell of 32 formula units, stress-free: the element X changes", "Hf0.5Zr0.5O2 with n Ge on cation sites, in a cell of 32 formula units, stress-free: the number n changes", "Fluorite oxides with 6 Ge on cation sites, in a cell of 32 formula units, stress-free: the host changes"], "method": "Plane-wave PAW DFT in our DFT code, with static nuclei, in a neutral periodic cell of 32 formula units, Hf13Zr13Ge6O64. Structures were searched with the learned potential PET-MAD, which also proposed the steps, and relaxed on r²SCAN+rVV10's forces at the k-point (¼, ¼, ¼). Values in r²SCAN, PBEsol and LDA are each relaxed again in that functional, on its own lattice, and HSE06's are single points on the r²SCAN+rVV10 structures. Energies, gaps and charges are taken on four k-points that include Γ, after a search for lower electronic states, which also tries spin in the main method, and in the others if the gap is narrow. A gap is between the last filled and the first empty level there, a defect's included. The smooth cutoff is centred at 570 eV, or 510 eV in HSE06. The cell's edges are free and its angles held. The polar phase's long axis is a, its polar and spacer layers alternate along b, and its polar axis is c. Space groups are those of the pure oxides. The starting state was tested for a plateau by relaxing its atoms further, towards 0.001 eV/Å, and then its cell if they moved, and any fall of over 0.5 meV per formula unit was kept. The reversed states and any minimum on a route weren't tested so. The cations are in one fixed quasi-random arrangement. Coordinations are Hoppe's effective ones, with their weighted bond lengths. The dopants' and vacancies' sites aren't searched again in the reversed state, so it can differ in energy. Uniform reversal is a climbing elastic band on which the rows of anions along c are held in step, as is the ions' net shift along a and b. The atoms are otherwise free. A barrier is its top over the starting state. That top wasn't tested for a second unstable direction, so a lower way may lie beside it. The polarisation is half the charge that a reversal moves along c, by Berry phases. Those phases, and the images' and the reversed state's energies, are at (¼, ¼, ¼). The steepest slope is the field along c at which the band's own path would run downhill throughout. Nothing is relaxed in a field, so it only estimates the intrinsic coercive field. Real films switch by nuclei and moving walls, at lower fields. The free path holds no atoms, and its barrier depends on the cell's size. It was searched with PET-MAD, on which its way between the saddles rests. The other methods have only the saddle that is highest in the main one.", "known_errors": ["The checks against measurements give mean differences, for r²SCAN+rVV10 unless another method is named. Our marks were set beforehand. A value's is in brackets, and changes between compositions or stresses have to be within 50% of their size, with 80% going the right way.", "The polarisation by the tetragonal route, against spontaneous ones inferred from Y-doped HfO2 films: 12% off on 3 values (mark 20%). This met our marks.", "That polarisation, against √3 times the remanent one of (111) HfO2 films with Ce, Y or Zr: 2.1 times as large on 5 values (mark 20%); the changes are 46% off; 2 of 2 go the right way. This missed our marks. A remanent value counts only the part of a film that is polar and switches.", "The steepest slope of a uniform reversal's energy against its polarisation, on the route where it's least, against the coercive fields along c of (111) HfO2 films with Ce, Y or Zr: 7.7 times as large on 5 values (mark 50%). This missed our marks. Films switch by nuclei and moving walls.", "Barriers have no measured values. Other dopants weren't checked, nor the effects of vacancies or strain.", "VASP's r²SCAN+rVV10 differs by 4% on 22 barriers (of 74 meV per formula unit on average).", "In undoped crystals, on 24 barriers (of 106 meV per formula unit on average), the differences from the RPA are 5% for r²SCAN+rVV10, 7% for r²SCAN, 5% for PBEsol, 9% for LDA and 12% for HSE06.", "The free path is searched twice, the second time harder, and the lower sound one is kept. ", "Our DFT code warns that the Berry phases' mesh is coarse, but 2×2×4 k-points changed 15 polarisations by 0.3% at most.", "Another quasi-random arrangement of the dopants changed 48 uniform barriers by 11% on average, and 37 meV per formula unit at most."], "doubts": ["Some of these results are doubtful; see the notes after them."], "starting_state": {"r²SCAN+rVV10": {"a_b_c_A": [5.319, 4.966, 5.031], "volume_per_cation_site_A3": 33.22, "by_element": {"Ge": {"coordination": 5.2, "bond_A": 1.889, "bader_charge_e": 2.52}, "Hf": {"coordination": 6.0, "bond_A": 2.095, "bader_charge_e": 2.73}, "Zr": {"coordination": 6.3, "bond_A": 2.124, "bader_charge_e": 2.69}, "O": {"coordination": 2.9, "bond_A": 2.053, "bader_charge_e": -1.34}}, "mean_anion_shifts_from_fluorite_A": {"tetragonal_along_a": 0.428, "polar_along_c": 0.155, "antipolar_along_c": 0.279}}, "gap_eV": {"r²SCAN+rVV10": 4.03, "HSE06": 5.18}}, "uniform_reversal": {"by the tetragonal structure": {"motion": "The threefold oxygens go back through their fluorite sites, and the same layers end polar.", "no_band_to_a_reversed_state": "In r²SCAN+rVV10 the reversed state relaxed to a structure nearer to the tetragonal phase. It ended 0.34 Å rms from the pure tetragonal phase, with 1 atom over 0.7 Å from its sites, and 34% of the way to the Pbcn phase.", "r²SCAN+rVV10": {"tetragonal_minimum": "a distorted one, in which only 42% of the Hf and Zr that could have eight bonds keep them", "anions'_mean_travel_against_the_cations_A": 0.182, "effective_charge_of_an_anion_over_that_travel_e": -1.9, "images": {"charge_switched_uC_per_cm2": [0.0, 6.0, 12.7, 19.1, 26.3, 31.2, 33.4], "energy_meV_per_formula_unit": [0.0, 4.1, 9.3, 4.4, -8.3, -20.4, -25.9], "largest_force_left_eV_per_A": 0.03}}, "top": {"r²SCAN+rVV10": {"a_b_c_A": [5.313, 4.983, 5.021], "volume_per_cation_site_A3": 33.24, "by_element": {"Ge": {"coordination": 4.9, "bond_A": 1.871, "bader_charge_e": 2.52}, "Hf": {"coordination": 5.7, "bond_A": 2.087, "bader_charge_e": 2.73}, "Zr": {"coordination": 6.1, "bond_A": 2.117, "bader_charge_e": 2.69}, "O": {"coordination": 2.7, "bond_A": 2.037, "bader_charge_e": -1.34}}, "mean_anion_shifts_from_fluorite_A": {"tetragonal_along_a": 0.408, "polar_along_c": 0.082, "antipolar_along_c": 0.185}}, "gap_eV": {"r²SCAN+rVV10": 4.26, "HSE06": 5.4}}}, "with the layers changing roles": {"motion": "The spacer layers turn polar as the polar ones turn into spacers. Halfway is the Pbcn structure, or the tetragonal one where the antipolar shift vanishes.", "no_band_to_a_reversed_state": "In r²SCAN+rVV10 the reversed state distorted past our own limits for counting it as that phase, or changed its variant. It ended 0.27 Å rms from the pure polar phase, with 4 atoms over 0.7 Å from its sites, and 35% of the way to the Pbcn phase."}, "across the cation planes": {"motion": "The threefold oxygens go on through a plane of cations, by the Pbcm structure. That moves charge the opposite way to the other two routes.", "barrier_meV_per_formula_unit": {"r²SCAN+rVV10": 194.5, "PBEsol": 181.9, "LDA": 168.4, "HSE06": 240.0}, "polarisation_uC_per_cm2": {"r²SCAN+rVV10": 96.3, "PBEsol": 96.3, "LDA": 93.6}, "steepest_slope_as_a_field_there_and_back_MV_per_cm": {"r²SCAN+rVV10": [23.0, 19.3], "PBEsol": [21.9, 18.2], "LDA": [20.8, 18.1]}, "reversed_state's_energy_meV_per_formula_unit": {"r²SCAN+rVV10": -17.9, "PBEsol": -13.5, "LDA": -16.7}, "r²SCAN+rVV10": {"anions'_mean_travel_against_the_cations_A": 0.984, "effective_charge_of_an_anion_over_that_travel_e": -2.03, "images": {"charge_switched_uC_per_cm2": [0.0, 8.7, 18.2, 31.2, 45.2, 57.1, 74.2, 89.1, 107.4, 123.4, 137.6, 150.6, 163.2, 175.1, 184.7, 192.5], "energy_meV_per_formula_unit": [0.0, 8.1, 38.9, 100.3, 140.6, 166.8, 190.3, 194.5, 191.3, 178.8, 140.6, 90.4, 50.6, 17.4, -10.1, -17.9], "largest_force_left_eV_per_A": 0.04}}, "top": {"r²SCAN+rVV10": {"a_b_c_A": [5.183, 4.906, 4.988], "volume_per_cation_site_A3": 31.71, "by_element": {"Ge": {"coordination": 5.4, "bond_A": 1.923, "bader_charge_e": 2.49}, "Hf": {"coordination": 6.5, "bond_A": 2.125, "bader_charge_e": 2.71}, "Zr": {"coordination": 6.3, "bond_A": 2.131, "bader_charge_e": 2.67}, "O": {"coordination": 3.0, "bond_A": 2.068, "bader_charge_e": -1.33}}, "mean_anion_shifts_from_fluorite_A": {"tetragonal_along_a": 0.349, "polar_along_c": 0.602, "antipolar_along_c": 0.611}}, "gap_eV": {"r²SCAN+rVV10": 3.6, "HSE06": 4.68}}}}, "lowest_free_path_found": {"search": "PET-MAD relaxed 2 paths, towards 1 reversed state. The one that was kept, by its r²SCAN+rVV10 top, began as the route across the cation planes, taken by single rows of oxygen. It has 9 high summits in PET-MAD, of which r²SCAN+rVV10 refined 1.", "barrier_meV_per_formula_unit": {"r²SCAN+rVV10": 113.9, "PBEsol": 105.4, "LDA": 100.9, "HSE06": 127.1}, "PET-MAD": {"deepest_well_on_the_way_under_both_polar_states_meV_per_formula_unit": 18}, "r²SCAN+rVV10": {"barrier_eV_per_cell": 3.64, "barrier_over_the_lowest_uniform_one": 0.59, "rows_of_oxygen_at_the_top": {"under a fifth of the way": 0, "on their way": 5, "over four fifths of the way": 3}}, "top": {"r²SCAN+rVV10": {"a_b_c_A": [5.2, 4.979, 5.054], "volume_per_cation_site_A3": 32.71, "by_element": {"Ge": {"coordination": 5.4, "bond_A": 1.9, "bader_charge_e": 2.51}, "Hf": {"coordination": 6.4, "bond_A": 2.117, "bader_charge_e": 2.73}, "Zr": {"coordination": 6.5, "bond_A": 2.133, "bader_charge_e": 2.69}, "O": {"coordination": 3.0, "bond_A": 2.065, "bader_charge_e": -1.33}}, "mean_anion_shifts_from_fluorite_A": {"tetragonal_along_a": 0.273, "polar_along_c": 0.838, "antipolar_along_c": 0.856}}, "gap_eV": {"r²SCAN+rVV10": 3.85, "HSE06": 4.99}}}, "changes": {"from": "Hf0.5Zr0.5O2, stress-free", "the barrier to uniform reversal across the cation planes, in meV per formula unit": {"r²SCAN+rVV10": 46.3, "PBEsol": 29.5, "LDA": 20.1, "HSE06": 58.5, "methods_agree_on_the_sign": "yes among these, but the polar phase isn't kept in r²SCAN"}, "the barrier on the lowest free path found, in meV per formula unit": {"r²SCAN+rVV10": 57.1, "PBEsol": 49.1, "LDA": 45.0, "methods_agree_on_the_sign": "yes among these, but the polar phase isn't kept in r²SCAN"}, "the polarisation that reverses across the cation planes, in μC/cm²": {"r²SCAN+rVV10": 29.0, "PBEsol": 29.3, "LDA": 26.9, "methods_agree_on_the_sign": "yes among these, but the polar phase isn't kept in r²SCAN"}}, "r²SCAN+rVV10_structure_at_the_top_across_the_cation_planes": {"cell_A": [[10.367, 0.0, 0.0], [0.0, 9.812, 0.0], [0.0, 0.0, 9.977]], "fractional_positions": {"Ge": "0.0144 0.0190 0.9768; 0.2563 0.5037 0.2436; 0.4893 0.2436 0.2215; 0.5160 0.5130 0.4851; 0.4866 0.7302 0.7152; 0.7242 0.5152 0.1983", "Hf": "0.0184 0.0063 0.4617; 0.9848 0.2303 0.7165; 0.0185 0.5159 0.4736; 0.9835 0.7370 0.2308; 0.2730 0.2467 0.4732; 0.2761 0.7411 0.4706; 0.4822 0.2414 0.7229; 0.5149 0.5013 0.9589; 0.4809 0.7406 0.2227; 0.7309 0.0092 0.7215; 0.7648 0.2377 0.9693; 0.7624 0.2456 0.4777; 0.7662 0.7422 0.9620", "Zr": "0.9849 0.2539 0.2199; 0.0159 0.5132 0.9687; 0.9850 0.7408 0.7171; 0.2317 0.0130 0.2244; 0.2375 0.0049 0.7016; 0.2606 0.2335 0.9589; 0.2328 0.5049 0.7225; 0.2559 0.7366 0.9889; 0.5123 0.0111 0.9833; 0.5178 0.0077 0.4597; 0.7374 0.0109 0.2229; 0.7287 0.5054 0.7168; 0.7634 0.7313 0.4553", "O": "0.1206 0.1522 0.0934; 0.1289 0.1599 0.3439; 0.1242 0.1548 0.5893; 0.1138 0.1251 0.8464; 0.0964 0.4244 0.2148; 0.1964 0.4287 0.4975; 0.0464 0.4255 0.7239; 0.1985 0.4247 0.9374; 0.1093 0.6568 0.0992; 0.1440 0.6358 0.3473; 0.1314 0.6536 0.6003; 0.1256 0.6595 0.8497; 0.0520 0.9289 0.2502; 0.2092 0.9341 0.4662; 0.0588 0.9222 0.6756; 0.1811 0.9297 0.0022; 0.3835 0.1271 0.1058; 0.3834 0.1128 0.3439; 0.3817 0.1005 0.5927; 0.3696 0.0816 0.8490; 0.3251 0.3342 0.2409; 0.4508 0.3447 0.4854; 0.2952 0.3088 0.7069; 0.4388 0.3176 0.9276; 0.3543 0.5843 0.1076; 0.3881 0.5843 0.3532; 0.3901 0.6001 0.5984; 0.3795 0.6195 0.8466; 0.2990 0.8182 0.2437; 0.4600 0.8143 0.4412; 0.3237 0.8216 0.6959; 0.4359 0.8257 0.0220; 0.6272 0.1541 0.0959; 0.6186 0.1735 0.3388; 0.6244 0.1418 0.5931; 0.6235 0.1451 0.8429; 0.5592 0.4084 0.1708; 0.6791 0.4301 0.5067; 0.5456 0.4325 0.7371; 0.6989 0.4254 0.9361; 0.6243 0.6404 0.0892; 0.6317 0.6157 0.3313; 0.6134 0.6539 0.5867; 0.6166 0.6623 0.8376; 0.5543 0.9320 0.2252; 0.7045 0.9288 0.4469; 0.5559 0.9015 0.7089; 0.6909 0.9270 0.9717; 0.8853 0.0959 0.0920; 0.8720 0.1140 0.3415; 0.8744 0.0947 0.5896; 0.8762 0.0990 0.8464; 0.8031 0.3525 0.2075; 0.9420 0.3323 0.4547; 0.8046 0.3158 0.7025; 0.9467 0.3249 0.9800; 0.8628 0.5994 0.0922; 0.8788 0.5894 0.3360; 0.8734 0.6027 0.5898; 0.8755 0.6033 0.8425; 0.8018 0.8197 0.2172; 0.9491 0.8114 0.4536; 0.8049 0.8247 0.7236; 0.9458 0.8499 0.9597"}}, "notes_on_the_results": {"doubts": ["The cell that is listed as the polar phase is strongly distorted, and lies 26% of the way to the monoclinic phase. The other energies count from it.", "In r²SCAN, the polar phase relaxed to a structure nearer to the Pbcn phase. It ended 0.15 Å rms from the pure Pbcn phase, with 0 atoms over 0.7 Å from its sites, and 5% of the way to the tetragonal phase."]}, "run_times": ["tighter r²SCAN+rVV10 relaxations of the phases in our DFT code, 9 runs (96 atoms): 54 to 86 s each on 8 vCPUs (AMD EPYC, Intel Xeon).", "one route's r²SCAN+rVV10 relaxations and elastic bands in our DFT code, with starts and steps from PET-MAD, 3 runs (96 atoms): 189 to 1,258 s each on 4 vCPUs (AMD EPYC).", "a search for paths with PET-MAD, and its r²SCAN+rVV10 saddles in our DFT code (96 atoms): 1,168 s on 8 vCPUs (AMD EPYC).", "a search for paths with PET-MAD, and its r²SCAN+rVV10 saddles in our DFT code (96 atoms): 1,415 s on 16 vCPUs (AMD EPYC).", "r²SCAN+rVV10 single points in our DFT code, with a search for lower electronic states and Bader charges (96 atoms): 1,097 s on 8 vCPUs (AMD EPYC).", "the phases, bands and saddle relaxed again in r²SCAN, in our DFT code, with steps from PET-MAD (96 atoms): 542 s on 4 vCPUs (AMD EPYC).", "tighter r²SCAN relaxations of the phases in our DFT code (96 atoms): 184 s on 8 vCPUs (AMD EPYC).", "r²SCAN single points in our DFT code, with a search for lower electronic states (96 atoms): 334 s on 8 vCPUs (AMD EPYC).", "the phases, bands and saddle relaxed again in PBEsol, in our DFT code, with steps from PET-MAD (96 atoms): 1,298 s on 4 vCPUs (AMD EPYC).", "tighter PBEsol relaxations of the phases in our DFT code (96 atoms): 154 s on 8 vCPUs (AMD EPYC).", "PBEsol single points in our DFT code, with a search for lower electronic states (96 atoms): 92 s on 8 vCPUs (AMD EPYC).", "the phases, bands and saddle relaxed again in LDA, in our DFT code, with steps from PET-MAD (96 atoms): 1,526 s on 4 vCPUs (AMD EPYC).", "tighter LDA relaxations of the phases in our DFT code (96 atoms): 140 s on 8 vCPUs (AMD EPYC).", "LDA single points in our DFT code, with a search for lower electronic states (96 atoms): 92 s on 8 vCPUs (AMD EPYC).", "HSE06 single points in our DFT code, with a search for lower electronic states (96 atoms): 72 s on one H200.", "r²SCAN+rVV10 single points in our DFT code, with a search for lower electronic states and Berry phases (96 atoms): 820 s on 8 vCPUs (AMD EPYC).", "PBEsol single points in our DFT code, with a search for lower electronic states and Berry phases (96 atoms): 168 s on 8 vCPUs (AMD EPYC).", "LDA single points in our DFT code, with a search for lower electronic states and Berry phases (96 atoms): 202 s on 8 vCPUs (AMD EPYC)."]}